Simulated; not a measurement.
{"formula": "CsDyCdSe3", "space_group": "Cmcm", "property": "relaxed structure and ground state", "method": {"name": "PBE", "program": "VASP 6.6.1", "in_general": "The crystal is relaxed with density functional theory in VASP, a plane-wave PAW code, using PBE, a GGA functional, with spin. DFT starts from a learned potential's guess (PET-MAD or PET-OMat) where that lies near the starting structure, and from the starting structure too where the guess goes far. A few collinear magnetic orders are tried wherever a moment survives, and the relaxation keeps the starting symmetry unless such an order lowers it. All this is at 0 K, for perfectly ordered crystals, without zero-point energy, spin–orbit coupling, a Hubbard U or long-range dispersion forces. VASP gives the energies, forces and stresses, and our own optimiser moves the atoms and the cell, with the stress corrected for the finite cutoff.", "caveats": ["Holding 4f in the core can leave false steps in formation energy against La and Lu, which keep it in the valence. We haven't measured them in PBE. A frozen 4f shell overstates the lanthanides' contraction. In our r²SCAN tests against measured cells, insulators' volumes were typically 2% too large with Pr or Nd and 1 to 2% too small with Dy to Tm, against 0.5% too large with Y, La or Lu.", "Our PAW files hold the 4f electrons of Dy in the core, as those of a trivalent ion, so its 4f moments and levels are left out unless a method treats that shell by name."]}, "notes": ["Dy is calculated as trivalent, with its 4f electrons held in the core, so their moment and levels are left out.", "Holding 4f in the core can leave false steps in formation energy against La and Lu, which keep it in the valence. We haven't measured them in PBE. A frozen 4f shell overstates the lanthanides' contraction. In our r²SCAN tests against measured cells, insulators' volumes were typically 2% too large with Pr or Nd and 1 to 2% too small with Dy to Tm, against 0.5% too large with Y, La or Lu."], "structure": {"cell": {"a": 4.301, "b": 16.368, "c": 11.188}, "sites": [["Cs", "4c", 0, 0.2556, 0.25], ["Dy", "4a", 0, 0, 0], ["Cd", "4c", 0, 0.5392, 0.25], ["Se", "4c", 0, 0.9397, 0.25], ["Se", "8f", 0, 0.3834, 0.5455]], "relaxed_in": "PBE", "starting_structure": "a measured one from the Crystallography Open Database", "before_relaxation": {"space_group": "Cmcm", "cell": {"a": 4.242, "b": 15.827, "c": 11.083}, "sites": [["Cs", "4c", 0, 0.2574, 0.25], ["Dy", "4a", 0, 0, 0], ["Cd", "4c", 0, 0.5417, 0.25], ["Se", "4c", 0, 0.9402, 0.25], ["Se", "8f", 0, 0.3798, 0.5453]]}}, "values": {"volume_Å3_per_atom": 32.82, "density_g_per_cm3": 5.44, "formation_energy_eV_per_atom": -1.374, "band_gap_eV": 2.07, "least_direct_gap_eV": 2.07, "magnetic_order_without_4f_moments": "none"}, "measured": ["Measured at 153 K: a = 4.242 Å, b = 15.827 Å and c = 11.083 Å (Mitchell et al., Inorganic Chemistry, 2003; COD 4313794). The relaxed volume is 5.8% larger. In the measured cell, the relaxed fractional coordinates put every atom within 0.06 Å of its measured place."], "notes_on_the_results": {"notes": ["Relaxed CsDyCdSe₃: space group Cmcm, 12 atoms in the primitive cell, 32.82 Å³ per atom, 5.44 g/cm³", "Neighbours: Cs has 8 Se (2 at 3.70, 4 at 3.88 and 2 at 3.91 Å). Dy has 6 Se (4 at 2.92 and 2 at 2.97 Å) [DySe₆ octahedron, angles 85 to 95°]. Cd has 4 Se (2 at 2.62 and 2 at 2.70 Å) [CdSe₄ tetrahedron, angles 106 to 122°]. Se1 has 2 Cd at 2.70 Å, 2 Dy at 2.97 Å and 2 Cs at 3.70 Å. Se2 has 1 Cd at 2.62 Å, 2 Dy at 2.92 Å and 3 Cs (2 at 3.88 and 1 at 3.91 Å). The shortest Dy–Cd distance is 3.59 Å.", "Formation energy: −1.374 eV per atom, from bcc Cs (space group Im-3m), hcp Dy (space group P6_3/mmc), hcp Cd (space group P6_3/mmc) and trigonal Se (space group P3_121).", "Magnetism: no moments survive from a start with parallel spins. Dy's 4f moment is left out, since its 4f electrons are held in the core.", "Band gap (PBE): 2.07 eV, direct, at Γ."]}, "run_times": {"this_calculation": ["VASP, PBE single point, 2 runs (12 atoms): 57 s (20 k-points, spin-polarised, light settings) and 77 s (81 k-points) on 16 vCPUs (AMD EPYC).", "The learned potential PET-OMat, finite-difference Hessian to precondition DFT's relaxation (12 atoms): 10 s on 4 vCPUs (Intel Xeon).", "VASP, PBE relaxation (12 atoms, 20 k-points, 3 steps): 1.8 min on 16 vCPUs (AMD EPYC).", "VASP, PBE single point with band energies (12 atoms, 24 k-points, bands at 53 k-points): 95 s on 16 vCPUs (Intel Xeon).", "Together these used 91 vCPU-minutes."]}}